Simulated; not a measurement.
{"formula": "AgCl", "space_group": "Fm-3m", "property": "point defect", "of": {"defect": "Cl vacancy"}, "method": {"name": "r²SCAN supercell at one k-point, searched from several starting structures in PBEsol, corrected for its size, and set against HSE06's band edges", "program": "VASP 6.6.1, with our DFT code for the band edges and the permittivity, and pydefect 0.10.1 for the correction", "known_error": "Seven anion vacancies' levels were 0.6 eV from measured ones on average; formation energies were 0.5 eV off for Schottky and Frenkel pairs, nearly all in halides, and a like calculation of neutral oxygen vacancies was 0.8 eV off."}, "notes": ["Charges from +1 to −1 were calculated, in a supercell of 54 atoms whose images lie 11.8 Å apart. There, at one mean-value k-point, away from Γ, VASP relaxed seven defect structures with PBEsol, and then, with r²SCAN, the best at each charge that the defect held. A relaxation stops, often at its first step in the second functional, once it is predicted to gain under 4 meV more in the first or 8 meV in the second, and that gain is counted. One that runs out of steps may have up to 50 meV left. The size correction (after Kumagai and Oba) uses a static permittivity of 11.0.", "The remaining notes are on the crystal's structure and ground state.", "r²SCAN puts Cu's and Ag's filled d levels too high, so such a compound's gap is typically 1 to 2 eV too narrow, and can close."], "caution": "Some of these results are doubtful; see the notes after them.", "values": {"stable_charges": null, "transition_levels": null, "formation_energy_with_fermi_level_at_valence_band_top_eV": null, "formation_energy_with_fermi_level_in_mid_gap_eV": null}, "structure": {"cell": {"a": 5.545}, "sites": [["Ag", "4a", 0, 0, 0], ["Cl", "4b", 0.5, 0.5, 0.5]], "relaxed_in": "r²SCAN", "starting_structure": "a calculated one from the Materials Project"}, "ground_state": {"method": "r²SCAN", "program": "our DFT code", "energy_above_hull_meV_per_atom": 0, "magnetic_order": "none"}, "notes_on_the_results": {"notes": ["The band edges are HSE06's, by our DFT code, 2.4 eV apart. Aligned by the mean electrostatic potential, HSE06's valence-band top lies 0.73 eV below r²SCAN's, and its conduction-band bottom 0.27 eV above r²SCAN's, whose gap is 1.41 eV with the supercell's settings. Unless it is said below, a deep level stays put while those edges move, so its depth changes by that edge's shift.", "The defect's levels aren't settled, since at a charge of 0 and −1 the whole cell rearranged. Started from the same rearrangement, the perfect supercell falls by 0.36 eV in PBEsol, so at the search's rough settings the crystal itself isn't stable.", "The study goes on without counting those runs of the defect, so none of the numbers below is settled. That leaves no calculated state at a charge of 0, though one there may be stable. It may lie far lower, so any formation energy below may be far too high, and any charge beyond those that were calculated is a guess. As the Fermi level rises through the gap, the defect's charge goes from +1 to −1. (+1/−1) isn't settled: at a charge of 0, a state that holds its hole may be missing. Whatever that state's energy, the charges +1 and −1 cross 0.97 eV above the valence-band top and 1.44 eV below the conduction-band bottom, so the acceptor level is at least that deep. The charge of +1 may not be stable at all, since the state at a charge of 0 may lie lower.", "At a charge of +1, its 6 nearest Ag (at first 2.77 Å away) move about 0.05 Å inwards. At a charge of −1, its 6 nearest Ag (at first 2.77 Å away) move about 0.8 Å inwards.", "Formation energy, not settled: 0.61 eV with the Fermi level in mid-gap (−0.12 eV at the valence-band top and −0.59 eV at the conduction-band bottom), under the conditions of growth that favour the defect most, with a chemical potential, counted from the element at 0 K, of −1.28 eV for Cl, in equilibrium with elemental Ag. Under the conditions that favour it least, it costs 0.08 eV more. Where the energy is below zero, the defect would form until it had moved the Fermi level.", "At a charge of 0 and −1 at least one starting structure didn't settle, or rearranged the whole cell, and is left out.", "These further numbers aren't settled. Another state at a charge of −1 isn't counted, since the whole cell rearranged. If it is counted, then by r²SCAN's own states, at +1 and −1, the uncounted state at a charge of −1 misses being stable by 0.07 eV. A rearranged cell's energy may include the 0.36 eV that the perfect supercell gains too. With a calculated band mass of 1 free-electron masses, a hydrogen-like model would bind the hole at a charge of 0 by roughly 0.12 eV.", "The remaining notes are on the crystal's structure and ground state.", "The crystal's relaxation began in space group P2_1/m with 4 atoms in the primitive cell, and ended within 0.03 Å of the higher symmetry of space group Fm-3m.", "Only estimates put some other structures of this formula higher, so one may still be lower. They rest partly on a stored DFT result in VASP's r²SCAN+rVV10, shifted by a fit to the scale of our DFT code's r²SCAN, and partly on structures that a learned potential relaxed, and DFT didn't."]}, "run_times": {"this_property": ["Our DFT code, r²SCAN single point (2 atoms, 6×6×6 k-mesh): 3 s on 4 vCPUs (Intel Xeon).", "Our DFT code, HSE06 single point with band energies (2 atoms, 7×7×7 k-mesh, bands at 2 k-points): 11 s on 16 vCPUs (Intel Xeon).", "Our DFT code, r²SCAN single point with band energies (2 atoms, 432 k-points, bands at 4 k-points): 4 s on 4 vCPUs (Intel Xeon).", "Our DFT code, r²SCAN DFPT Γ-point phonons, permittivity and Born charges with their ground state (2 atoms, 6×6×6 k-mesh, further k-points of its own for the field's response): 10 s on 4 vCPUs (Intel Xeon).", "pydefect, finite-size charge corrections, 7 runs: 2 s each on 4 vCPUs, summing to 14 s.", "Its runs, timed or not, include those on the perfect crystal, and any on an element, but not those behind its hull of competing phases."]}}